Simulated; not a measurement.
{"formula": "CaBi2O5", "space_group": "Cmcm", "property": "lattice thermal conductivity", "of": {"temperature_K": 300}, "method": {"name": "harmonic phonons by finite displacements in r²SCAN", "program": "Our DFT code for the forces and phonopy 4.13 for the interpolation, with our own scripts for the force constants and sums", "known_error": "In our tests of r²SCAN, 11 of 136 crystals with a measured structure had an imaginary mode, and in 7 crystals whose lowest mode was at 20i to 73i cm⁻¹, VASP's lay within 9 cm⁻¹ of it."}, "notes": ["The electrons are smeared by 0.15 eV, which weakens any anomaly that comes from the Fermi surface.", "In a metal an imaginary mode can depend on the functional: in our test on a compound without moments, one of about 70i cm⁻¹ in r²SCAN was a real 75 in PBEsol.", "The k-points can move a metal's low modes far: in our tests a denser mesh raised one by half in one metal, and made a large imaginary one real in another.", "Wavevectors q are in the reciprocal axes of the conventional cell.", "The vibrations are calculated without spin–orbit coupling, which can shift them with such heavy atoms."], "caution": "Some of these results are doubtful; see the notes after them.", "structure": {"cell": {"a": 4.268, "b": 11.043, "c": 11.552}, "sites": [["Ca", "4c", 0, 0.194, 0.25], ["Bi", "8f", 0, 0.1346, 0.5679], ["O", "4c", 0, 0.7906, 0.25], ["O", "8f", 0, 0.0527, 0.1064], ["O", "8f", 0, 0.316, 0.0679]], "relaxed_in": "r²SCAN", "starting_structure": "a calculated one from the Alexandria database"}, "values": {"conductivity_W_per_m_K": null}, "ground_state": {"method": "r²SCAN", "program": "our DFT code", "energy_above_hull_meV_per_atom": 84, "magnetic_order": "none"}, "notes_on_the_results": {"notes": ["No conductivity was calculated, since the Boltzmann equation needs every phonon to be real.", "The imaginary modes weren't calculated again with more k-points, although too few can make one where the bands are steep.", "There are imaginary modes at 2 of the 6 wavevectors that were calculated. The lowest calculated mode is 512i cm⁻¹ at q = (1/2, 1/2, 0). It has 100% of its kinetic energy on O. O moves furthest. So the crystal, as calculated, would distort at 0 K.", "The remaining notes are on the crystal's structure and ground state.", "Another structure of this formula, one from the Materials Project in space group Pbca, lies 76 meV per atom below the crystal.", "By the formula's charges, its Bi has a partly filled s shell, so in the real crystal those ions may split into two valences and open a gap. In our tests BaBiO₃, SrBiO₃ and BiO₂ were metals with one Bi site, but had gaps in lower forms with two."]}, "run_times": {"this_property": ["Our DFT code, r²SCAN single point (16 atoms, 192 k-points): 38 s on 4 vCPUs (AMD EPYC).", "Our DFT code, r²SCAN single point, 65 runs: from 12 s (16 atoms, 192 k-points) to 59 s (32 atoms, 96 k-points) on 16 vCPUs (AMD EPYC), summing to 42 min.", "phonopy, phonon spectrum and thermal properties from given force constants (16 atoms): 2 s on 4 vCPUs (AMD EPYC).", "phonopy, phonon density of states from given force constants (16 atoms): 2 s on 4 vCPUs (AMD EPYC).", "Together these used 11 vCPU-hours."]}}